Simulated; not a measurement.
{"formula": "Nb2Co2Al", "space_group": "P4/mbm", "property": "optical response and colour of a metal", "method": {"name": "r²SCAN", "program": "dft", "known_error": "In our tests on 21 metals, its reflectance near 633 nm missed the measured one by 4 percentage points in the median, but by 19 to 28 in copper, TiN and AuAl₂, and in an earlier test by 38 in VN."}, "notes": ["The spectrum is that of independent particles, without local fields or spin–orbit coupling. The free electrons' damping isn't calculated, but taken as 0.1 eV. The transitions between bands are smeared by 0.1 eV, and their lifetimes, which would smooth peaks and dips, are left out.", "A reflectance is a flat surface's at normal incidence, and the colour is that of its mirror reflection in daylight. They and ε are means over polarisations. The film is free-standing and has that mean ε, and the sunlight is AM1.5G. The sphere is far smaller than the wavelength, and a value for a range is a mean over photon energy.", "These are the figures of the magnetic order that is given, and can change much with that order. The plasma energy and colour can be far off if the moments are false.", "The lowest plasmon is taken as the first energy at which ε₁ rises through zero with an ε₂ under 2, or under 5 if that zero is sharp. The strongest peak of energy loss can lie far higher. Over 8 eV ε₁ often grazes zero, so the plasmon can be many eV wide, and another zero could have counted. Its energy hasn't been tested against measurement.", "The remaining notes are on the crystal's structure and ground state.", "r²SCAN puts the magnetic metals Cr, Fe and Co too low in energy beside many of their compounds, so one that has been made can seem unstable, most of all where that element is among its competing phases.", "r²SCAN can give a metal moments that are too large, or that the real one lacks, and can choose the wrong order."], "values": {"unscreened_plasma_energy_of_free_electrons_eV": 2.78, "least_unscreened_plasma_energy_over_polarisations_eV": 2.6, "polarisation_of_plasmon_and_onset": "along c", "lowest_plasmon_eV": 18.15, "interband_onset_eV": null, "reflectance_percent": {"450 nm": 60, "550 nm": 59, "633 nm": 60, "650 nm": 60}, "permittivity_at_633_nm": {"ε1": 5.9, "ε2": 36}, "interband_ε2": {"0.5 eV": 80, "0.75 eV": 47, "1 eV": 34, "1.25 eV": 33, "1.5 eV": 36, "2 eV": 35, "3 eV": 23, "5 eV": 11}, "colour_CIELAB": {"L*": 81, "a*": 2, "b*": 0, "C*": 2}, "sunlight_absorbed_by_an_opaque_piece_percent": 40, "daylight_through_a_10_nm_film_percent": 13, "width_of_hyperbolic_range_eV": 0.0, "absorption_of_a_small_sphere_in_water_um2_per_um3": {"400 to 700 nm": 9.1, "700 to 1350 nm": 3.3}, "mean_interband_ε2_from_800_to_2500_nm": 43}, "structure": {"cell": {"a": 6.853, "c": 3.089}, "sites": [["Nb", "4g", 0.1713, 0.6713, 0], ["Co", "4h", 0.3706, 0.8706, 0.5], ["Al", "2b", 0, 0, 0.5]], "relaxed_in": "r²SCAN", "starting_structure": "a calculated one from the Alexandria database"}, "ground_state": {"method": "r²SCAN", "program": "dft", "energy_above_hull_meV_per_atom": 154, "magnetic_order": "antiferromagnetic"}, "notes_on_the_results": {"notes": ["The free electrons' plasma energy is 2.78 eV (2.6 across c and 3.1 along c). The plasmon is given for light polarised along c, where the crystal conducts best. That polarisation's ε₁ first rises through zero at 0.41 eV, but with an ε₂ of 75 that is too damped to count as a plasmon. The lowest zero that is sharp, or has little loss, is the plasmon at 18.15 eV.", "For light polarised along c, the ε₂ of the transitions between bands is already over 1 at 0.3 eV, the lowest energy that is looked at, so no onset is given. A clear window, in which it stays under 1 just above the plasmon, is looked for only where the plasmon lies under 5 eV.", "At 633 nm, depending on the polarisation, it reflects 59% across c and 63% along c, a contrast of 4 points.", "The absorption of a small sphere of it in water has no strong, clear peak between 0.5 and 5 eV, but rises to 47 μm² per μm³ by 5 eV. The sphere's plasmon needs ε₁ near −3.5 and a small ε₂.", "From 0.60 eV to 0.80 eV, ε₁ is negative for one polarisation and positive for another, and that is the widest of several such stretches. But to count as hyperbolic it has to be larger in size than ε₂ in both, and no such range is 0.05 eV wide. Within that stretch it comes nearest at 0.68 eV, where ε is −7.2 + 61i across c and 15 + 53i along c."]}, "run_times": {"this_property": ["r²SCAN single point with independent-particle optics (10 atoms, 550 k-points, 275-point k-mesh for the optics, 150 bands, k·p interpolation between the k-points, spin-polarised): 1.8 min on 16 vCPUs (Intel Xeon)."]}}